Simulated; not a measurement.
{"material": "amorphous SiO₂/largely crystalline HfO₂ with an oxide layer of 50% Dy and 50% Ge", "family": "dipole layers between amorphous silica and largely crystalline hafnia", "design": {"dopant": "Ge", "codopant": "Dy", "share": 50}, "added_cations_1e14_per_cm2": {"Dy": 3.63, "Ge": 3.63}, "method": "Learned potentials made this structure. NEP89 quenched the two films, and PET-MAD relaxed them, and then, with every mass set to 25 u, melted the middle of the stack at 5000 K, held it at 3200 K for 4.5 ps, cooled it to 1400 K in 9 ps and then to 100 K, and relaxed it. r²SCAN in our DFT code at 500 eV (PAW, Γ point, dipole correction) then relaxed it for up to 12 steps, towards 0.12 eV/Å. Atoms tagged 0 stayed where the potentials put them, and those tagged 2 moved as one body. The undoped stacks' and crystalline oxides' values were calculated beforehand in our DFT code, with the same PAW files. A threshold shift is the vacuum step of a blank, which is the same stack with a layer of HfO₂, less this stack's. The learned potential is poor for open 4f shells, so it melted Y in place of Dy, and only the DFT relaxation tells the two apart. There Dy is trivalent, with its 4f electrons held in the core, so their levels are left out of the gap.", "check_against_measurements": {"summary": "This method missed its check against measured shifts twice. At first, against the stack with no layer, only three of La, Al, Y, Mg and Sc had the right sign, where four were asked. The blank was brought in after that, and Ti, Ta, Sr and three lanthanides were tried, the last with Y standing in for them in the melt. Differences between layers were then 0.32 V off (root mean square), where 0.25 was allowed and predicting no change gives 0.44. Against the blank, ten of the 11 shifts were too negative, and two of the three measured as positive weren't reproduced. The most negative shift was about twice the largest reported for it, and for the four new elements with negative measured shifts, differences were no better than predicting none. So the check supports a large change's direction, and not its size. Most measured doses are unknown, and two values are inferred from abstracts. The other elements, and the gap, thickness and energy, are unchecked.", "properties": {"threshold shift": {"bar": "missed, with differences between layers 0.32 V off, where 0.25 was allowed and predicting no change gives 0.44, and two of three measured positive shifts not reproduced", "least_change_taken_as_resolved": "0.75 V"}}}, "limits": "There is no silicon channel, gate metal or fixed charge, and the layer was put at the interface by hand. The potentials have no explicit long-range electrostatics. PET-MAD's energies favour large dipoles more than r²SCAN's do, so it probably exaggerates differences between layers. The slab's free faces can set its gap. The melt's height is fixed by an assumed volume for each oxide, which the added thickness mostly repeats.", "caution": "Some of these results are doubtful; see the notes after them.", "zero_of_the_shifts": "The blank only adds HfO₂ to HfO₂, which should shift nothing, yet its vacuum step lies 0.26 ± 0.05 V from that of the stack with no layer, for an unknown cause. So the zero of these shifts is unsure by about that much, and those from the blank were mostly more negative than the measured ones. This layer's mean shift is negative from the blank and positive from the stack with no layer, so the calculation doesn't show which way it moves a threshold.", "cells": 127, "threshold_shift_V": {"mean": -0.188, "standard_error": 0.068}, "added_thickness_angstrom": {"mean": 2.625, "standard_error": 0.023}, "slab_gap_r2SCAN_plus_HSE06_opening_eV": {"mean": 4.908, "standard_error": 0.043}, "energy_per_cation_from_crystalline_oxide_eV": {"mean": 0.099, "standard_error": 0.033}, "single_cells_shifts_V": [0.41, 0.37, 0.17, 1.8, 0.06, -0.76, 0.36, -1.01, -0.07, -1.57, -0.37, -0.25, 0.1, -0.99, -0.51, -0.44, -0.81, -0.84, 0.19, 0.09, -0.38, 0.6, 0.34, 0.85, 0.49, -0.3, -0.48, 0.01, -0.66, 0.19, -0.7, -0.57, -0.34, 0.66, 1.15, -0.33, 0.52, 0.85, -0.54, -0.93, 0.68, 1.06, -1.25, 1.09, -1.21, 0.3, 0.91, 0.81, 0.85, 0.87, 0.61, -0.61, -0.18, -0.39, 0.63, -0.41, 0.29, -1.19, 0.23, -1.4, -0.59, -0.08, 0.18, -1.3, -0.68, 0.52, -0.04, -0.15, -1.35, 0.01, -0.55, 0.25, 1.79, -0.6, 0.39, -1.54, -0.26, -0.2, -1.14, 1.44, -0.14, 0.17, -0.45, 0.84, 0.38, -1.72, -0.68, -0.42, -1.2, -0.69, 0.52, -0.27, -0.59, 1.11, -1.35, 1.15, -0.78, -0.46, -1.39, -1.14, -0.26, -0.97, -0.06, -0.47, 0.58, -0.77, -0.57, -0.94, -1.29, 1.22, -0.04, -1.03, 0.09, 0.27, -0.12, 0.14, -0.52, -0.12, -0.54, -1.19, 0.2, -0.27, -0.13, -1.58, -0.06, -1.68, -0.81], "report": "Means over 127 cells, each ± its standard error. Learned potentials melted, quenched and relaxed them, and r²SCAN relaxed their middles further.\nLeft out: 1 because the gap was under 0.2 eV.\nThreshold shift from the blank: −0.19 ± 0.07 V. Single cells scatter by 0.76 V, with quartiles of −0.69, −0.25 and +0.32 V.\nThat is a dipole of −0.07 ± 0.02 D for each added cation, counted positive where the hafnia's side is positive.\nFrom the stack with no layer, the shift would be +0.07 ± 0.08 V. The check against measurements didn't settle which zero is better.\nFormal ionic charges on the same atoms, with no electronic screening, would give −0.23 ± 0.30 V from the blank.\nIn 4 of the cells, HSE06 at fixed atoms moves the shift by +0.02 ± 0.02 V. That isn't included.\nMeasured with Dy alone, in other stacks: about −0.25 V from a 1 nm cap, of which an unknown share reached the interface (Van Elshocht et al., Journal of Vacuum Science and Technology B 27, 209, 2009).\nNo measured shift was compared for Ge.\nDy: effective coordination number 5.1, with Dy–O bonds of 2.25 Å. Of its oxygens, 37% also bind Si and 57% Hf. Its depths have a standard deviation of 1.9 Å.\nGe: effective coordination number 4.1, with Ge–O bonds of 1.77 Å. Of its oxygens, 27% also bind Si and 55% Hf. Its depths have a standard deviation of 1.9 Å.\nAgainst the stack with no layer, Si–O–Si bridges change by −1.5 ± 0.2 a cell, and oxygens on just one Si by +3.1 ± 0.4. Against the blank, whose HfO₂ itself opens about two bridges, they change by +0.5 ± 0.2 and −1.0 ± 0.4.\nThickness added to the stack with no layer: +2.63 ± 0.02 Å. The melt was held 2.63 Å taller, by an assumed 36.2 Å³ for each added cation with its oxygen, so this thickness mostly repeats an input.\nGap of the whole slab: 4.91 ± 0.04 eV, against 5.09 in the blank. It is r²SCAN's mean of 3.85 eV, plus the 1.05 eV that HSE06 adds in 4 of the cells.\nIn r²SCAN the highest filled state lies 95% on O, with 28% in the two unmelted outer layers. In r²SCAN the lowest empty state lies 52% on O, 31% on Hf, 11% on Ge, with 36% in the two unmelted outer layers. A state's shares are as our DFT code divides it among the atoms, and another division would give other shares.\nEnergy to take in a cation from Dy₂O₃ (space group 206, relaxed in r²SCAN in VASP) and GeO₂ (space group 136, relaxed in r²SCAN in VASP): +0.10 ± 0.03 eV. It includes what the fast quench leaves in the glass.\nThe learned potential is poor for open 4f shells, so it melted Y in place of Dy, and only the DFT relaxation tells the two apart. There Dy is trivalent, with its 4f electrons held in the core, so their levels are left out of the gap.\nr²SCAN's root mean square force on the melted atoms was 0.16 eV/Å before it relaxed them. The largest force left in a cell has a median of 0.10 eV/Å, and is at most 1.29.", "notes_on_the_results": {"known_limit": "Where our DFT code holds a lanthanide's 4f shell in the core, it uses pslibrary's PAW files with an added f projector. That projector was set by agreement with VASP, so a repeat in VASP isn't wholly independent. "}, "run_times": ["melt and quench of 2 cells with the learned potential PET-MAD, 64 runs (166 atoms): 1,964 to 5,375 s each on 4 vCPUs (AMD EPYC, Intel Xeon).", "r²SCAN relaxation in our DFT code, 128 runs (166 atoms): 105 to 1,311 s each on 16 vCPUs (AMD EPYC, Intel Xeon).", "HSE06 single point in our DFT code, 4 runs (166 atoms): 472 to 553 s each on 16 vCPUs (AMD EPYC)."]}